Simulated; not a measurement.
{"formula": "ZnHfO3", "space_group": "R-3c", "property": "infrared spectrum", "method": {"name": "r²SCAN, from the harmonic vibrations at Γ and the Born charges", "program": "dft", "known_error": "In our tests of r²SCAN on 200 measured infrared and Raman lines of 41 crystals, half of the frequencies were within 1.6% and nine in ten within 7%, soft ones worst, but no intensity was compared with a measurement."}, "notes": ["By symmetry, the optical modes are A1g + 4Eg, seen in Raman spectra alone; 3A2u + 5Eu, seen in infrared spectra alone; and 2A1u + 3A2g, seen in neither.", "Only a few kinds of bond are examined in naming a mode's motion, so it may also stretch others.", "The lines are at their harmonic, transverse frequencies, and a negative one is imaginary. Stability away from Γ wasn't calculated. Intensities are areas, averaged over directions and for a mole of the formula as it's written. A relative one has the largest as 100, and is null where symmetry forbids the line. Brackets give the direction of the field that is absorbed. Only the main shares of the kinetic energy are given.", "The values leave out spin–orbit coupling.", "The remaining notes are on the crystal's structure and ground state.", "The gap in r²SCAN is typically 20 to 30% too narrow, by our tests."], "caution": "Some of these results are doubtful; see the notes after them.", "values": {"infrared_active_lines": 8, "strongest_line_cm-1": null, "as_calculated_for_the_unstable_structure": {"strongest_line_cm-1": 415, "its_intensity_km_per_mol": 2679, "total_intensity_km_per_mol": 4978, "highest_polar_longitudinal_frequency_cm-1": 692, "lines": [{"frequency_cm-1": -42, "symmetry": "A2u (∥ c)", "relative_intensity": 10, "raman_active": false, "kinetic_energy": "Zn 67%, O 27%"}, {"frequency_cm-1": 28, "symmetry": "A2g", "relative_intensity": null, "raman_active": false, "kinetic_energy": "Zn 97%"}, {"frequency_cm-1": 135, "symmetry": "Eu (⊥ c)", "relative_intensity": 0, "raman_active": false, "kinetic_energy": "Hf 37%, O 32%, Zn 30%"}, {"frequency_cm-1": 151, "symmetry": "Eu (⊥ c)", "relative_intensity": 19, "raman_active": false, "kinetic_energy": "O 65%, Hf 34%"}, {"frequency_cm-1": 161, "symmetry": "Eg", "relative_intensity": null, "raman_active": true, "kinetic_energy": "Zn 57%, O 43%"}, {"frequency_cm-1": 172, "symmetry": "A2u (∥ c)", "relative_intensity": 22, "raman_active": false, "kinetic_energy": "O 59%, Hf 31%"}, {"frequency_cm-1": 208, "symmetry": "A1u", "relative_intensity": null, "raman_active": false, "kinetic_energy": "Hf 99%"}, {"frequency_cm-1": 228, "symmetry": "Eu (⊥ c)", "relative_intensity": 5, "raman_active": false, "kinetic_energy": "Hf 65%, Zn 28%"}, {"frequency_cm-1": 268, "symmetry": "Eg", "relative_intensity": null, "raman_active": true, "kinetic_energy": "O 65%, Zn 35%"}, {"frequency_cm-1": 370, "symmetry": "A2g", "relative_intensity": null, "raman_active": false, "kinetic_energy": "O 97%"}, {"frequency_cm-1": 415, "symmetry": "Eu (⊥ c)", "relative_intensity": 100, "raman_active": false, "kinetic_energy": "O 84%", "motion": "stretches Zn–O"}, {"frequency_cm-1": 461, "symmetry": "A2u (∥ c)", "relative_intensity": 28, "raman_active": false, "kinetic_energy": "O 98%"}, {"frequency_cm-1": 544, "symmetry": "Eg", "relative_intensity": null, "raman_active": true, "kinetic_energy": "O 95%", "motion": "stretches Zn–O"}, {"frequency_cm-1": 545, "symmetry": "A1u", "relative_intensity": null, "raman_active": false, "kinetic_energy": "O 99%", "motion": "stretches Zn–O"}, {"frequency_cm-1": 548, "symmetry": "A1g", "relative_intensity": null, "raman_active": true, "kinetic_energy": "O 100%", "motion": "stretches Zn–O"}, {"frequency_cm-1": 554, "symmetry": "Eu (⊥ c)", "relative_intensity": 1, "raman_active": false, "kinetic_energy": "O 95%", "motion": "stretches Zn–O"}, {"frequency_cm-1": 571, "symmetry": "Eg", "relative_intensity": null, "raman_active": true, "kinetic_energy": "O 98%"}, {"frequency_cm-1": 752, "symmetry": "A2g", "relative_intensity": null, "raman_active": false, "kinetic_energy": "O 100%"}]}}, "structure": {"cell": {"a": 5.321, "c": 14.444}, "sites": [["Zn", "6a", 0, 0, 0.25], ["Hf", "6b", 0, 0, 0], ["O", "18e", 0.3599, 0, 0.25]], "relaxed_in": "r²SCAN", "starting_structure": "a calculated one from the Open Quantum Materials Database"}, "ground_state": {"method": "r²SCAN", "program": "dft", "energy_above_hull_meV_per_atom": 79, "magnetic_order": "none"}, "notes_on_the_results": {"notes": ["No line or strength counts as a value, since the structure is unstable.", "The Born charges, as means over directions and each element's atoms, are 2.19 for Zn, 5.61 for Hf and −2.60 for O. A line's dipole needn't follow from the mean Born charges, since their principal values run from −3.94 to −1.57 for O.", "An imaginary frequency means that in r²SCAN the crystal would distort along that vibration. Moving the atoms along the vibration at 42i cm⁻¹ would lower the space group to R3c."]}, "run_times": {"this_property": ["r²SCAN DFPT Γ-point phonons, permittivity and Born charges with their ground state (10 atoms, 108 k-points, further k-points of its own for the field's response): 31 s on 4 vCPUs (AMD EPYC)."]}}